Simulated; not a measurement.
{"formula": "Y6NiS5", "space_group": "C2/m", "property": "orbital make-up of the electronic states", "method": {"name": "r²SCAN, with Löwdin's projections of the states", "program": "our DFT code", "known_error": "In our tests on 61 crystals, our DFT code and VASP agreed within 0.05 eV on a centre and 1 point on a share nine times in ten, but another choice of orbitals often changes a share by 10 to 60% of itself, and typically moves a centre by 0.1 eV, or by 0.3 for an early metal's d and 0.7 for a metal's p."}, "notes": ["Our DFT code projects the states on free atoms' orbitals, made orthogonal by Löwdin's method, and our own script averages over energy, so counts and shares are approximate.", "A shell's centre is the mean energy of the middle 80% of its filled states, over all its element's atoms, and its marks are the means around their 10% and 90% points. Its count includes its share of the bonds, so a formally empty shell has one too.", "Energies are from the Fermi level, and states are counted down to −12 eV, or −17 for Y 4d and S 3p. A shell may have gaps between its marks, so its centre is a mean and needn't be a level. Weight in a distant band can pull a mark far out, and the centre too.", "Densities of states are of both spins, and are converged to about 5%, except beside narrow peaks and in dips. Those at the Fermi level are averaged over about 0.1 eV, so beside a steep edge they take in its tail.", "The rest of the states lies in shells that aren't named, such as most elements' outer s, or in no orbital, as between the atoms. Most metals' empty p shells aren't projected on, so their neighbours' counts and shares take in part of that weight.", "The d shell of Y is wide enough to take in part of the neighbours' states, so its weight in the filled states and at the Fermi level can be too high."], "structure": {"cell": {"a": 6.821, "b": 11.805, "c": 6.805, "beta": 109.74}, "sites": [["Y", "4i", 0.241, 0, 0.756], ["Y", "8j", 0.2398, 0.1606, 0.2406], ["Ni", "2a", 0, 0, 0], ["S", "2d", 0, 0.5, 0.5], ["S", "4g", 0, 0.3342, 0], ["S", "4h", 0, 0.1739, 0.5]], "relaxed_in": "r²SCAN", "starting_structure": "a calculated one from the Alexandria database"}, "values": {"filled_shells": {"Y 4d": {"electrons_per_atom": 2.1, "centre_eV": null, "lower_mark_eV": null, "upper_mark_eV": -0.3}, "Ni 3d": {"electrons_per_atom": 8.8, "centre_eV": -2.05, "lower_mark_eV": -2.2, "upper_mark_eV": -1.8}, "S 3p": {"electrons_per_atom": 4.7, "centre_eV": -5.05, "lower_mark_eV": -6.1, "upper_mark_eV": -4.1}}, "states_at_the_fermi_level_per_eV_per_atom": 0.27, "mean_states_per_eV_per_atom_in_ranges_from_the_fermi_level": {"−1.5 to 0 eV": 0.33, "−0.3 to 0 eV": 0.49, "0 to 0.3 eV": 0.31, "0 to 1.5 eV": 0.42}, "shares_at_the_fermi_level_percent": {"Y 4d": 74, "S 3p": 7, "Ni 3d": 4, "the rest": 14}, "states_at_the_fermi_level_per_eV_per_atom_of_its_element": {"Y 4d": 0.41, "Ni 3d": 0.14, "S 3p": 0.047}}, "ground_state": {"method": "r²SCAN", "program": "our DFT code", "energy_above_hull_meV_per_atom": 0, "magnetic_order": "none"}, "notes_on_the_results": {"notes": ["Part of Y 4d lies far down, among the s bands, which pull its lower mark down to −9.8 eV, and can pull its centre too, which comes out at −3.18 eV, so neither is given as a value.", "Within 1.5 eV of the Fermi level the density of states, per eV and atom and averaged over about 0.1 eV, is highest (0.79) at −0.35 eV. It stays above half of that from −0.83 to −0.12 eV. Unaveraged, it is under 0.002, as in a gap or a very light band, from about −1.93 to −0.93 eV."]}, "run_times": {"this_property": ["Our DFT code, r²SCAN single point with density of states (12 atoms, 294 k-points, 1,440-point k-mesh for the density of states): 49 s on 16 vCPUs (AMD EPYC)."]}}